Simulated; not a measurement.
{"formula": "GaRhSe3", "space_group": "Pnma", "property": "refractive index and optical absorption", "method": {"name": "r²SCAN+rVV10 by independent particles, moved to HSE06's gap, without excitons, local fields, phonons or spin–orbit coupling", "program": "dft", "known_error": "In our tests on 54 crystals with direct gaps over 1.2 eV, it missed the refractive index measured below the gap by 3% on average, while Abbe numbers were about a quarter too high, and absorption near the edge was often only half the measured."}, "notes": ["The onsets share the error of HSE06's gap. In our tests on 13 compounds of Ru, Rh or Os without moments, to which it gave under 2.3 eV, HSE06's gap was always wider than the measured one, by 0.35 eV on average.", "The remaining notes are on the crystal's structure and ground state.", "The gap in r²SCAN+rVV10 is typically 20 to 30% too narrow, by our tests."], "caution": "Some of these results are doubtful; see the notes after them.", "structure": {"cell": {"a": 10.032, "b": 3.766, "c": 12.448}, "sites": [["Ga", "4c", 0.236, 0.25, 0.2031], ["Rh", "4c", 0.407, 0.25, 0.8916], ["Se", "4c", 0.2617, 0.25, 0.3938], ["Se", "4c", 0.4123, 0.25, 0.6867], ["Se", "4c", 0.4323, 0.25, 0.0902]], "relaxed_in": "r²SCAN+rVV10", "starting_structure": "a calculated one from the Alexandria database"}, "values": {"refractive_index_at_long_wavelengths": 3.04, "electronic_permittivity": 9.24, "refractive_index_at_589_nm": 3.75, "refractive_index_at_589_nm_by_polarisation": {"along a": 3.72, "along b": 3.91, "along c": 3.59}, "birefringence_at_long_wavelengths": 0.215, "birefringence_at_589_nm": 0.324, "abbe_number": null, "onset_of_direct_absorption_at_1_per_μm_eV": 2.18, "onset_above_band_gap_eV": 0.13, "onset_of_direct_absorption_at_10_per_μm_eV": 2.34, "direct_absorption_at_589_nm_per_μm": 0.59, "efficiency_of_an_ideal_solar_cell_0.5_μm_thick_by_direct_absorption_percent": 18.9}, "ground_state": {"method": "r²SCAN+rVV10", "program": "dft", "energy_above_hull_meV_per_atom": 9, "magnetic_order": "none"}, "notes_on_the_results": {"notes": ["Every transition is moved up by 0.71 eV, which makes the least direct gap 2.07 eV, as in HSE06. The band gap in HSE06 is 2.05 eV, and without phonons nothing is absorbed between the two.", "The transition across r²SCAN+rVV10's least direct gap, at Γ, is weak: its Kane energy 2|p|²/m is 0.33 eV, as a mean over polarisations (0.98 along a, 0.00 along b and 0.00 along c). The first transition at that point whose mean Kane energy is 1 eV or more lies 0.53 eV higher.", "Some polarisation reaches 1 per μm at 2.08 eV, and at 2.24 eV all of them do, a spread of 0.16 eV. By axis, it is first reached at 2.08 eV along a, 2.21 eV along b and 2.24 eV along c.", "Up to 9 eV, the mean ε₂, smoothed by 0.1 eV, has peaks of 14 at 3.3 eV and 10 at 5.1 eV.", "Light of 589 nm lies above the direct gap, so the index there is the real part of a complex one, which we haven't tested and which can change fast with the wavelength. The mean index rises by 0.6331 from 656 to 486 nm, for an Abbe number of 4.3, which doesn't count, since the crystal absorbs at or near those wavelengths.", "Sunlight (AM1.5G) offers 13.5 mA/cm² above the band gap of 2.05 eV, of which a film 500 nm thick on a mirror, with no reflection at its front, absorbs 11.8. With only the radiative loss of a perfect absorber with that gap, a film's efficiency would be 18.9%.", "Spin–orbit coupling, which is left out, narrows the band gap by 0.06 eV, and may move the onsets by as much."]}, "run_times": {"this_property": ["HSE06 single point with band energies (20 atoms, 63 k-points, bands at 12 k-points): 1.7 min on 32 vCPUs (AMD EPYC).", "r²SCAN+rVV10 single point with independent-particle optics, 2 runs (20 atoms, 40 k-points): 63 s (1 k-point for the optics, 50 empty bands) and 18 min (107 empty bands, k·p interpolation between the k-points) on 4 vCPUs (AMD EPYC).", "Together these used 2.2 vCPU-hours."]}}